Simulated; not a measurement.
{"material": "amorphous SiO₂/largely crystalline HfO₂ with an oxide layer of 50% Ge and 50% V, at 3.6×10¹⁴ cations/cm²", "family": "thinner and thicker dipole layers between amorphous silica and largely crystalline hafnia", "design": {"dopant": "V", "codopant": "Ge", "share": 50, "cations": 4}, "added_cations_1e14_per_cm2": {"Ge": 1.81, "V": 1.81}, "method": "Learned potentials made this structure. NEP89 quenched the two films, and PET-MAD relaxed them, and then, with every mass set to 25 u, melted the middle of the stack at 5000 K, held it at 3200 K for 4.5 ps, cooled it to 1400 K in 9 ps and then to 100 K, and relaxed it. r²SCAN at 500 eV (PAW, Γ point, dipole correction) then relaxed it for up to 12 steps, towards 0.12 eV/Å. Atoms tagged 0 stayed where the potentials put them, and those tagged 2 moved as one body. The undoped stacks' and crystalline oxides' values were calculated beforehand in the DFT code, with the same PAW files. A threshold shift is the vacuum step of a blank, which is the same stack with a layer of HfO₂, less this stack's. The blank's layer has as many cations as this one. What HSE06 adds to the blank is taken from a blank with eight. No cell was tested for whether bonds still join the silica to the hafnia.", "check_against_measurements": "At this dose the method failed its check. With La, Al and Y, mean shifts from the blank were 0.165 V off, where predicting no shift gives 0.166, though the three came out in the measured order. From the stack with no layer, which wasn't the check's zero, they were 0.05 V off. The measured values were interpolated or scaled from other doses, and the other elements and quantities are unchecked at this one. No measured shift was compared for Ge. No measured shift was compared for V.", "limits": "There is no silicon channel, gate metal or fixed charge, and the layer was put at the interface by hand. The potentials have no explicit long-range electrostatics. PET-MAD's energies favour large dipoles more than r²SCAN's do, so it probably exaggerates differences between layers. The slab's free faces can set its gap. The melt's height is fixed by an assumed volume for each oxide, which the added thickness mostly repeats.", "note": "This is one small glass. Its step scatters from glass to glass by 0.6 to 1.2 V, depending on the layer, so only the mean of many is a prediction. A state's shares are as the DFT code divides it among the atoms, and another division would give other shares.", "zero_of_the_shifts": "The blank only adds HfO₂ to HfO₂, which should shift nothing, yet its vacuum step lies 0.21 ± 0.05 V from that of the stack with no layer, for an unknown cause. So the zero of these shifts is unsure by about that much, and those from the blank were mostly more negative than the measured ones. This layer's mean shift is negative from the blank and positive from the stack with no layer, so the calculation doesn't show which way it moves a threshold.", "threshold_shift_of_all_cells_V": {"mean": -0.14, "standard_error": 0.072, "cells": 121, "mean_from_the_stack_with_no_layer": 0.063}, "r2SCAN": {"vacuum_step_hafnia_less_silica_eV": -2.028, "slab_gap_eV": 2.156, "highest_filled_state_shares": {"O": 0.94, "Si": 0.0, "Hf": 0.05, "Ge": 0.0, "V": 0.0}, "lowest_empty_state_shares": {"O": 0.24, "Si": 0.0, "Hf": 0.01, "Ge": 0.03, "V": 0.72}, "threshold_shift_V": 1.35, "largest_force_left_eV_per_angstrom": 0.088, "dopants": {"Ge": {"effective_coordination_number": 4.37, "oxygen_bond_angstrom": 1.795, "share_of_its_oxygens_on_Si": 0.22, "share_of_its_oxygens_on_Hf": 0.44}, "V": {"effective_coordination_number": 4.24, "oxygen_bond_angstrom": 1.747, "share_of_its_oxygens_on_Si": 0.0, "share_of_its_oxygens_on_Hf": 0.67}}, "Si_O_Si_bridges": 44, "oxygens_on_one_Si": 8, "O_O_bonds": 0}, "structure_from_the_learned_potentials": {"cell_angstrom": [10.5, 10.5, 28.0], "elements": "O Si O Si O O O O O O Si O Si O O O O Si O Si O O O Si O O Si O O O O Si Si Si O O Si O Si O O O O O O O Si Si Si O Si O Si Si O Si O O O O Si O Si Si O O O O O O Si O O Hf O O O O O O O Hf O O Hf O O Hf Hf Hf Hf O O O O O Hf O O O O O Hf O Hf Hf Hf O Hf O Hf Hf O O O Hf O Hf Hf O O O O Hf O O O O O O Hf O O Hf O O Hf O O Hf Hf O O O Ge Ge O O V O O O O O O O V", "tags": "1000110001011011010110111001100111110001110011100010011110000100000001001121121222111222111222112121122121211221121121122122122221122211211222111111111111111", "positions_angstrom": [[1.598, 3.757, 9.84], [8.499, 0.38, 6.538], [6.005, 5.307, 8.13], [9.253, 5.872, 7.073], [6.478, 1.999, 11.986], [7.033, 3.646, 9.89], [2.183, 1.842, 8.318], [8.112, 10.235, 7.981], [0.698, 2.908, 6.398], [6.109, 9.214, 9.663], [9.8, 2.844, 7.245], [10.383, 6.478, 10.828], [1.048, 2.26, 9.384], [5.594, 0.103, 7.511], [4.297, 6.46, 15.001], [8.927, 2.362, 11.077], [1.512, 9.627, 7.987], [5.834, 9.007, 11.259], [10.091, 1.973, 8.582], [9.11, 7.104, 9.97], [4.349, 3.988, 9.923], [7.318, 10.379, 5.526], [6.91, 1.107, 9.685], [2.917, 4.256, 10.721], [4.81, 9.981, 12.057], [7.854, 5.862, 6.24], [1.434, 7.113, 6.224], [0.292, 2.425, 12.901], [2.795, 8.254, 9.984], [1.994, 0.681, 5.958], [9.397, 4.352, 7.611], [8.891, 9.177, 11.808], [10.143, 1.524, 11.741], [1.899, 2.579, 13.257], [7.278, 9.188, 12.012], [5.042, 7.557, 11.256], [5.011, 2.874, 6.323], [5.503, 6.865, 6.023], [4.252, 7.87, 6.03], [7.792, 6.544, 10.81], [9.666, 8.101, 12.755], [9.531, 0.102, 12.183], [9.069, 6.907, 8.336], [4.816, 9.271, 5.315], [9.161, 8.713, 10.26], [2.952, 5.856, 11.072], [7.559, 5.972, 12.342], [2.5, 8.381, 8.379], [2.096, 2.129, 6.714], [8.59, 2.023, 6.515], [3.417, 7.402, 11.263], [5.71, 4.23, 5.742], [5.738, 3.947, 9.006], [10.244, 6.584, 12.483], [6.821, 6.921, 13.419], [7.379, 2.264, 10.659], [1.028, 6.285, 13.399], [1.685, 7.072, 7.843], [0.053, 6.23, 6.105], [9.991, 10.393, 6.232], [1.025, 9.971, 6.457], [6.651, 4.656, 12.289], [6.66, 10.376, 8.693], [6.28, 5.552, 6.529], [3.852, 8.416, 7.497], [5.303, 1.534, 5.441], [3.381, 3.003, 6.289], [5.571, 2.79, 7.867], [1.128, 8.597, 5.629], [0.852, 1.305, 10.663], [5.718, 0.02, 5.888], [2.946, 6.941, 5.538], [4.705, 3.379, 13.947], [4.809, 9.882, 17.041], [6.441, 9.241, 20.866], [6.086, 8.324, 17.361], [6.263, 5.869, 16.495], [6.438, 3.994, 20.867], [5.955, 1.15, 16.826], [8.191, 3.668, 22.678], [8.191, 8.919, 22.678], [4.689, 5.108, 21.16], [10.269, 5.041, 16.883], [1.167, 0.196, 18.932], [9.694, 1.142, 18.467], [9.94, 9.242, 20.862], [1.197, 1.226, 22.625], [8.189, 10.357, 21.152], [1.567, 9.505, 17.246], [3.248, 1.736, 18.678], [6.211, 7.543, 15.15], [9.943, 1.268, 20.671], [4.691, 1.226, 22.625], [2.937, 3.995, 20.868], [8.061, 0.079, 19.023], [3.016, 0.467, 17.069], [4.691, 10.356, 21.153], [4.814, 0.07, 19.001], [1.188, 3.666, 22.685], [8.305, 2.592, 18.548], [9.961, 9.931, 17.006], [6.44, 6.518, 20.676], [2.939, 7.772, 22.257], [1.886, 3.31, 14.703], [2.939, 2.519, 22.252], [2.276, 7.141, 14.664], [9.94, 2.522, 22.253], [2.102, 3.121, 18.004], [9.988, 6.136, 18.447], [1.186, 8.919, 22.679], [1.19, 5.106, 21.16], [0.976, 3.529, 16.472], [9.038, 5.576, 12.906], [2.942, 1.272, 20.665], [4.89, 2.754, 18.968], [2.647, 6.72, 18.552], [4.686, 3.666, 22.681], [6.626, 6.667, 18.374], [3.615, 10.024, 13.635], [9.943, 3.991, 20.866], [8.183, 1.229, 22.622], [10.375, 1.998, 16.808], [1.196, 6.478, 22.629], [1.189, 10.358, 21.152], [8.132, 5.466, 19.041], [2.944, 6.522, 20.673], [2.938, 9.246, 20.87], [9.94, 6.518, 20.675], [8.192, 6.478, 22.631], [8.616, 7.508, 17.645], [6.585, 1.693, 18.679], [6.438, 1.268, 20.666], [4.691, 8.916, 22.678], [6.441, 7.77, 22.257], [5.033, 9.121, 15.025], [4.527, 3.608, 16.461], [9.94, 7.774, 22.254], [4.646, 5.886, 18.436], [3.306, 8.471, 17.704], [6.438, 2.521, 22.25], [8.192, 5.108, 21.158], [4.69, 6.475, 22.635], [2.626, 5.818, 16.652], [4.419, 1.024, 14.883], [6.24, 3.241, 13.156], [4.438, 5.369, 16.489], [2.459, 1.044, 13.238], [6.897, 2.609, 14.717], [9.332, 8.451, 16.334], [8.051, 8.576, 15.267], [0.246, 7.736, 15.738], [0.917, 7.787, 18.314], [2.984, 8.007, 12.786], [2.322, 9.072, 15.142], [2.707, 3.447, 12.113], [1.25, 5.36, 19.129], [5.264, 2.367, 15.397]]}, "structure_after_r2SCAN": {"cell_angstrom": [10.5, 10.5, 28.0], "elements": "O Si O Si O O O O O O Si O Si O O O O Si O Si O O O Si O O Si O O O O Si Si Si O O Si O Si O O O O O O O Si Si Si O Si O Si Si O Si O O O O Si O Si Si O O O O O O Si O O Hf O O O O O O O Hf O O Hf O O Hf Hf Hf Hf O O O O O Hf O O O O O Hf O Hf Hf Hf O Hf O Hf Hf O O O Hf O Hf Hf O O O O Hf O O O O O O Hf O O Hf O O Hf O O Hf Hf O O O Ge Ge O O V O O O O O O O V", "tags": "1000110001011011010110111001100111110001110011100010011110000100000001001121121222111222111222112121122121211221121121122122122221122211211222111111111111111", "positions_angstrom": [[1.579, 3.772, 9.796], [8.499, 0.38, 6.538], [6.005, 5.307, 8.13], [9.253, 5.872, 7.073], [6.554, 1.982, 11.987], [7.044, 3.625, 9.868], [2.183, 1.842, 8.318], [8.112, 10.235, 7.981], [0.698, 2.908, 6.398], [6.152, 9.16, 9.612], [9.8, 2.844, 7.245], [10.415, 6.474, 10.765], [1.045, 2.261, 9.37], [5.594, 0.103, 7.511], [4.324, 6.492, 14.86], [8.956, 2.346, 11.033], [1.512, 9.627, 7.987], [5.867, 8.972, 11.2], [10.091, 1.973, 8.582], [9.142, 7.125, 9.94], [4.352, 3.988, 9.9], [7.318, 10.379, 5.526], [6.888, 1.083, 9.704], [2.91, 4.263, 10.657], [4.828, 9.973, 11.938], [7.854, 5.862, 6.24], [1.434, 7.113, 6.224], [0.301, 2.428, 12.87], [2.815, 8.275, 9.97], [1.994, 0.681, 5.958], [9.397, 4.352, 7.611], [8.918, 9.168, 11.787], [10.158, 1.51, 11.717], [1.922, 2.562, 13.158], [7.301, 9.172, 11.971], [5.072, 7.523, 11.217], [5.011, 2.874, 6.323], [5.503, 6.865, 6.023], [4.252, 7.87, 6.03], [7.819, 6.558, 10.753], [9.699, 8.067, 12.707], [9.556, 0.091, 12.188], [9.069, 6.907, 8.336], [4.816, 9.271, 5.315], [9.202, 8.729, 10.238], [2.951, 5.859, 11.002], [7.6, 5.962, 12.264], [2.5, 8.381, 8.379], [2.096, 2.129, 6.714], [8.59, 2.023, 6.515], [3.446, 7.386, 11.203], [5.71, 4.23, 5.742], [5.738, 3.947, 9.006], [10.272, 6.55, 12.411], [6.873, 6.915, 13.332], [7.405, 2.25, 10.633], [1.07, 6.218, 13.292], [1.685, 7.072, 7.843], [0.053, 6.23, 6.105], [9.991, 10.393, 6.232], [1.025, 9.971, 6.457], [6.662, 4.67, 12.204], [6.66, 10.376, 8.693], [6.28, 5.552, 6.529], [3.852, 8.416, 7.497], [5.303, 1.534, 5.441], [3.381, 3.003, 6.289], [5.571, 2.79, 7.867], [1.128, 8.597, 5.629], [0.866, 1.297, 10.643], [5.718, 0.02, 5.888], [2.946, 6.941, 5.538], [4.754, 3.368, 13.796], [4.821, 9.913, 16.829], [6.469, 9.249, 20.624], [6.104, 8.344, 17.16], [6.296, 5.857, 16.315], [6.466, 4.003, 20.626], [5.978, 1.17, 16.618], [8.219, 3.676, 22.436], [8.218, 8.928, 22.437], [4.716, 5.117, 20.919], [10.25, 5.044, 16.652], [1.179, 0.204, 18.723], [9.727, 1.153, 18.228], [9.967, 9.251, 20.621], [1.225, 1.234, 22.384], [8.217, 10.365, 20.911], [1.594, 9.545, 17.036], [3.284, 1.789, 18.459], [6.229, 7.58, 15.019], [9.97, 1.276, 20.43], [4.719, 1.234, 22.383], [2.965, 4.004, 20.626], [8.086, 0.093, 18.774], [3.039, 0.51, 16.871], [4.719, 10.364, 20.912], [4.851, 0.098, 18.78], [1.216, 3.674, 22.444], [8.347, 2.613, 18.337], [9.993, 9.937, 16.777], [6.468, 6.527, 20.434], [2.967, 7.78, 22.016], [1.984, 3.283, 14.6], [2.967, 2.527, 22.011], [2.272, 7.134, 14.545], [9.968, 2.53, 22.012], [2.031, 3.12, 17.883], [10.008, 6.161, 18.194], [1.213, 8.927, 22.438], [1.218, 5.115, 20.918], [0.981, 3.541, 16.295], [9.069, 5.536, 12.826], [2.97, 1.28, 20.424], [4.931, 2.793, 18.758], [2.654, 6.757, 18.336], [4.713, 3.674, 22.44], [6.662, 6.681, 18.163], [3.614, 10.019, 13.489], [9.971, 3.999, 20.625], [8.21, 1.237, 22.381], [10.397, 1.99, 16.559], [1.224, 6.487, 22.388], [1.216, 10.367, 20.911], [8.164, 5.486, 18.811], [2.972, 6.53, 20.432], [2.966, 9.255, 20.629], [9.967, 6.526, 20.434], [8.219, 6.486, 22.389], [8.616, 7.515, 17.382], [6.626, 1.728, 18.456], [6.466, 1.277, 20.425], [4.719, 8.924, 22.437], [6.468, 7.778, 22.016], [5.038, 9.136, 14.846], [4.486, 3.625, 16.311], [9.968, 7.782, 22.013], [4.655, 5.91, 18.222], [3.329, 8.506, 17.51], [6.466, 2.529, 22.009], [8.22, 5.116, 20.916], [4.718, 6.484, 22.393], [2.62, 5.83, 16.454], [4.405, 1.031, 14.728], [6.348, 3.262, 13.106], [4.458, 5.398, 16.326], [2.449, 1.025, 13.087], [6.928, 2.69, 14.69], [9.342, 8.477, 16.091], [8.05, 8.675, 15.056], [0.23, 7.713, 15.496], [0.929, 7.812, 18.066], [2.989, 8.0, 12.7], [2.322, 9.083, 15.0], [2.719, 3.439, 12.034], [1.261, 5.395, 18.893], [5.233, 2.389, 15.254]]}, "run_times": ["melt and quench of 2 cells with the learned potential PET-MAD, 64 runs (157 atoms): 1,964 to 4,456 s each on 4 vCPUs (AMD EPYC, Intel Xeon).", "r²SCAN relaxation, 128 runs (157 atoms): 90 to 927 s each on 16 vCPUs (AMD EPYC, Intel Xeon).", "HSE06 single point, 4 runs (157 atoms): 409 to 701 s each on 16 vCPUs (AMD EPYC)."]}